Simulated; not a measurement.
{"material": "amorphous In₆₁Ga₂₉Sn₁₀ oxide", "nominal_atomic_percent": {"Ga": 11.37, "In": 23.92, "O": 60.78, "Sn": 3.92}, "how_its_cells_were_made": "The learned potential PET-MAD-S 1.6 cooled 6 melts of about 100 atoms (starting temperature 3100 to 3600 K) at 68 to 79 K/ps, with its pressure corrected to DFT's, to 45% of their starting temperature, and then to 300 K in a few ps. VASP, in r²SCAN+rVV10 without spin, then relaxed each glass's atoms and volume at 0 K. Springs kept the hot anions from pairing. So fast a quench leaves more disorder than a real glass has, and the composition may really crystallise or unmix.", "cell": "Number 1 of 6. One cell's values scatter about the glass's.", "atoms_in_the_cell": {"Ga": 11, "In": 23, "O": 59, "Sn": 4}, "structure": {"method": "A learned potential's quench, last relaxed in r²SCAN+rVV10 by our DFT code.", "cubic_cell_side_angstrom": 10.834, "positions_angstrom": {"Ga": [[10.18, 10.55, 0.76], [0.89, 3.77, 3.59], [6.66, 2.24, 2.78], [10.72, 4.12, 9.12], [10.13, 10.2, 5.69], [3.36, 1.0, 7.96], [5.47, 9.48, 7.03], [8.29, 10.23, 3.33], [3.68, 7.67, 1.46], [6.8, 7.28, 2.03], [8.57, 2.14, 10.43]], "In": [[3.18, 10.53, 0.13], [5.21, 2.36, 0.18], [0.97, 2.47, 6.29], [8.81, 2.43, 4.99], [1.31, 9.7, 3.05], [3.09, 1.78, 3.24], [5.06, 10.14, 3.45], [0.23, 0.67, 8.68], [1.38, 2.12, 0.59], [7.3, 7.9, 5.33], [4.35, 3.25, 5.91], [6.84, 1.51, 7.96], [5.14, 6.04, 10.12], [2.25, 6.57, 4.31], [10.58, 6.53, 7.03], [8.58, 4.2, 1.69], [4.47, 6.44, 6.62], [2.24, 9.38, 6.44], [1.33, 5.67, 1.17], [4.59, 4.78, 2.96], [7.5, 4.86, 7.37], [6.23, 9.95, 0.56], [9.35, 5.62, 4.23]], "O": [[5.03, 6.82, 2.65], [2.87, 3.0, 7.55], [6.97, 5.64, 9.26], [10.35, 1.14, 5.37], [8.0, 3.9, 3.7], [0.75, 9.32, 4.98], [10.37, 1.41, 10.81], [2.31, 4.85, 2.86], [5.72, 0.8, 2.01], [6.9, 10.2, 7.95], [8.68, 9.4, 4.93], [3.07, 10.66, 3.94], [3.29, 7.84, 5.58], [7.71, 6.83, 3.61], [3.88, 5.28, 4.93], [10.04, 10.0, 7.48], [8.56, 6.29, 6.12], [3.84, 9.92, 7.71], [9.35, 4.02, 10.49], [5.85, 9.54, 5.21], [4.24, 9.42, 1.63], [5.99, 7.76, 0.3], [3.38, 6.06, 0.6], [9.04, 7.79, 8.87], [10.83, 2.63, 8.1], [8.78, 0.97, 8.9], [2.68, 8.52, 10.53], [8.29, 10.03, 0.07], [1.74, 0.55, 7.01], [8.15, 2.18, 1.43], [7.63, 1.04, 3.92], [2.01, 7.69, 2.5], [2.25, 1.0, 9.55], [0.32, 6.46, 5.04], [4.94, 1.49, 7.04], [10.54, 3.81, 5.04], [0.03, 6.64, 10.64], [1.39, 4.03, 10.44], [10.71, 9.72, 9.96], [3.7, 6.25, 8.56], [1.32, 10.65, 1.22], [2.36, 2.93, 4.85], [5.03, 0.33, 10.15], [5.52, 4.65, 6.9], [9.44, 5.26, 8.32], [6.87, 2.55, 9.76], [10.51, 4.92, 2.46], [1.03, 2.24, 2.63], [6.07, 7.69, 7.04], [1.11, 8.01, 7.72], [7.8, 2.89, 6.72], [4.39, 3.98, 9.96], [8.12, 6.18, 1.09], [4.96, 2.74, 3.91], [3.37, 1.85, 1.16], [6.93, 9.21, 2.52], [9.92, 10.06, 2.49], [5.96, 3.77, 1.7], [1.12, 5.18, 8.09]], "Sn": [[2.81, 4.47, 8.9], [8.72, 6.2, 10.02], [1.0, 8.09, 9.66], [8.62, 9.74, 8.92]]}}, "density": {"method": "The volume that VASP's r²SCAN+rVV10 gave after the learned potential's quench.", "known_error": "It was 4% from the measured density (root mean square) in 45 oxide glasses and dense films.", "g_per_cm3": 6.3}, "thermal_conductivity": {"method": "Calculated by the harmonic theory of Allen and Feldman, in r²SCAN+rVV10 without spin, by our plane-wave PAW DFT code. That relaxed the cell's atoms again at its volume, to 0.003 eV/Å, and found its force constants by perturbation theory, at 500 eV and Γ. They were interpolated to 4×4×4 wavevectors, with the long-ranged forces of the Born charges. A mode's diffusivity sums its couplings to the others by the heat flux, and we gave that sum's delta function a Gaussian's standard deviation of 1 meV, which is four spacings of the lower half of the modes. The modes have Bose–Einstein statistics, and the structure is frozen at every temperature. Anharmonicity, the long free paths of sound waves, any electrons' heat and a film's interfaces are left out.", "known_error": "It usually reads low, and it failed its check on films. For about 55 bulk oxide glasses at room temperature, it gave a median 0.8 of the measured value, and 0.65 to 1.1 for eight in ten. About a quarter of those were measured as diffusivities, which we multiplied by our own heat capacities. For 19 oxide and nitride films the median was 0.8 too, but that range was 0.5 to 1.6, and it predicted the changes between one laboratory's films no better than assuming none. In–Zn and In–Ga–Zn oxides read 0.45 to 0.75, and no oxide of Hf or Zr could be checked. Other temperatures are nearly unchecked, and the cold values can be much lower still, as Si₃N₄'s was at 100 K.", "at_300_k_w_per_m_k": 0.77, "along_x_y_and_z_at_300_k_w_per_m_k": [0.805, 0.751, 0.753], "by_temperature_w_per_m_k": {"100 K": 0.43, "150 K": 0.567, "200 K": 0.66, "250 K": 0.725, "300 K": 0.77, "400 K": 0.824, "500 K": 0.853, "600 K": 0.87}}, "dielectric_response": {"method": "Perturbation theory in r²SCAN+rVV10 by our DFT code, on a shifted 2×2×2 mesh, with the ions' part from the harmonic modes at Γ. One soft mode can dominate that part in a cell.", "known_error": "These weren't themselves checked against measurements. In 356 oxide cells both constants were a median 2% above those of a method in VASP, whose static constant erred by about 25% against measured oxides. That one was 1.6 to 1.8 times too high for five of nine films with much La or Zr, and only 0.4 to 0.6 of the four highest measured constants, those of Nb₂O₅, SrTa₂O₆, LaLuO₃ and a bismuth borate.", "electronic_dielectric_constant": 4.18, "static_dielectric_constant": 14.3, "mean_born_charges_e": {"Ga": 3.04, "In": 3.24, "O": -2.09, "Sn": 3.88}}, "run_times": ["r²SCAN+rVV10 relaxation, perturbation theory with a field and Allen–Feldman sums in our DFT code (97 atoms): 535 s on 16 vCPUs (AMD EPYC)."]}